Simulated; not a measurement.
{"formula": "MgCd2Se2S", "space_group": "Cmc2_1", "property": "point defect", "of": {"defect": "Se vacancy"}, "method": {"name": "HSE06 supercell at one k-point, with the atoms held where r²SCAN+rVV10 left them after a search in PBEsol, and corrected for its size", "program": "VASP 6.6.1, with our DFT code for the band gap and the permittivities, and pydefect 0.10.1 for the correction", "known_error": "Seven anion vacancies' levels were 0.5 eV from measured ones on average."}, "notes": ["Charges from +2 to −2 were calculated, in a supercell of 48 atoms whose images lie 10.0 Å apart. There, at one mean-value k-point, away from Γ, VASP relaxed 14 defect structures with PBEsol, and then, with r²SCAN+rVV10, the best at each charge that the defect held. A relaxation stops, often at its first step in the second functional, once it is predicted to gain under 4 meV more in the first or 8 meV in the second, and that gain is counted. One that runs out of steps may have up to 50 meV left. The size correction (after Kumagai and Oba) uses a static permittivity of 8.1 to 8.7 by axis.", "The remaining notes are on the crystal's structure and ground state.", "The gap in r²SCAN+rVV10 is typically 20 to 30% too narrow, by our tests."], "caution": "Some of these results are doubtful; see the notes after them.", "structure": {"cell": {"a": 12.679, "b": 7.286, "c": 6.844}, "sites": [["Mg", "4a", 0, 0.153, 0], ["Cd", "8b", 0.1608, 0.3266, 0.4818], ["Se", "8b", 0.1607, 0.327, 0.869], ["S", "4a", 0, 0.1538, 0.3571]], "relaxed_in": "r²SCAN+rVV10", "starting_structure": "a calculated one from the Alexandria database"}, "values": {"host_band_gap_eV": 2.46, "stable_charges": [2, 0], "transition_levels": [{"charges": "+2/0", "above_valence_band_eV": 1.41, "below_conduction_band_eV": 1.06}]}, "ground_state": {"method": "r²SCAN+rVV10", "program": "our DFT code", "energy_above_hull_meV_per_atom": 42, "magnetic_order": "none"}, "notes_on_the_results": {"notes": ["VASP then ran HSE06 on five of the defect's structures and on the perfect cell, with the atoms held. Those are the states that were stable in r²SCAN or might become so, and the hybrid hasn't tested any other charge. The valence-band top is the perfect cell's highest level, moved by r²SCAN's step from its k-point to the true top, and the gap of 2.5 eV is HSE06's by our DFT code.", "As the Fermi level rises through the gap, the defect's charge goes from +2 to 0. (+2/0) lies 1.41 eV above the valence-band top and 1.06 eV below the conduction-band bottom. It takes more than one electron at once (negative U), and there the charge +1 lies 0.47 eV higher. No negative state was found to be stable in the gap.", "Counting from the valence-band top, the study from r²SCAN+rVV10's energies, in the same gap, has (+2/0) at 1.19 eV.", "At a charge of +2, its nearest Mg (at first 2.56 Å away) moves about 0.6 Å outwards, and its 3 nearest Cd (at first 2.64 Å away) move about 0.65 Å outwards. At a charge of 0, its nearest Mg (at first 2.56 Å away) moves about 0.5 Å outwards, and its 3 nearest Cd (at first 2.64 Å away) move about 0.6 Å inwards.", "HSE06 often makes so wide a gap too narrow, by a few tenths of an eV or, in the widest, by over 2 eV, so levels may lie further from one edge or both than is given, and one just inside the true gap may be missed."]}, "run_times": {"this_property": ["Our DFT code, r²SCAN single point, 2 runs (12 atoms): 14 s (36 k-points) and 30 s (120 k-points) on 4 vCPUs (AMD EPYC).", "Our DFT code, r²SCAN single point with band energies, 2 runs (12 atoms, 36 k-points): 13 s (bands at 4 k-points) and 38 s (bands at 55 k-points) on 4 vCPUs (AMD EPYC).", "Our DFT code, HSE06 single point with band energies (12 atoms, 36 k-points, bands at 1 k-point): 86 s on 16 vCPUs (AMD EPYC).", "Our DFT code, r²SCAN single point with band energies (12 atoms, 64 k-points, bands at 4 k-points): 12 s on 4 vCPUs (AMD EPYC 9R45).", "Our DFT code, r²SCAN DFPT Γ-point phonons, permittivity and Born charges with their ground state (12 atoms, 60 k-points, 5×5×5 k-mesh for the density and further k-points of its own for the field's response): 7.2 min on 4 vCPUs (Intel Xeon 6975P-C).", "pydefect, finite-size charge corrections, 24 runs: 2 to 5 s each on 4 vCPUs (AMD EPYC), summing to 70 s.", "Its runs, timed or not, include those on the perfect crystal, and the semilocal search for the defect's structures."]}}